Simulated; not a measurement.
{"subject": "Segregation of P in place of Ti to the coincidence interface of C54 TiSi2(001) with Ta-terminated WC-type TaN(0001)", "series": ["Guests in place of Ti at the coincidence interface of C54 TiSi2(001) with Ta-terminated WC-type TaN(0001), in which the guest changes", "P in place of Ti at the interfaces of TiSi2 (C54), in which the other material or the faces that meet changes"], "method": "Plane-wave PAW r²SCAN, at a cutoff of 510 eV, with no spin–orbit coupling, zero-point energy or entropy. The periodic cell has 259 sites and one guest for every 1.38 nm² of the interface, 12.6 Å from its images. Its size is fixed, and its second interface, whose atoms are held, is 13.0 Å away across the TiSi2. The learned potential PET-MAD proposed forms at the interface from 63 starts. r²SCAN relaxed 7 of those forms, mostly the likeliest to be lowest. The perfect crystal, in a cell of 96 sites, was searched likewise. Throughout, the perfect crystal included, the guest replaces one Ti atom. It may prefer another sort of site, which isn't compared here. A guest beside a vacancy wasn't tried, and a large one may lie lower there. Nor was it tried on the sites of the TaN or inside that, where it may lie lower. Relaxations ran to 0.015 eV/Å, looser than the program's default, on 4 k-points with a Gaussian smearing of 0.25 eV. Each energy is a single point on 19 k-points, at a smearing of 0.15 eV, with a search for lower electronic states, extrapolated to no smearing. In those the program solves a few k-points and interpolates to the rest, which isn't its default, and the search's trials take a coarser mesh. The other cells' meshes are about as dense. The other methods are such single points on r²SCAN's lowest structures, scaled to their own volume of TiSi2: PBEsol (480 eV, lengths × 0.996) and RPBE (480 eV, lengths × 1.0114). Neighbours are an element's atoms up to 1.25 times as far as its nearest. A segregation energy is a form's energy less that of the guest's lowest form in the perfect crystal, so a negative one means that the interface binds it. Whether the guest would dissolve or precipitate isn't tested.", "known_errors": "In our tests on 6 cases at interfaces, twice the area moved the lowest segregation energy by 0.04 eV on average (8% of the mean size, and at most 0.11 eV), and the change in the work of separation by 0.07 eV on average (8% of the mean size, and at most 0.18 eV). Harder searches on other potentials found a form over 0.05 eV lower, in the bulk or at the interface, in none of 20 random cases, and on the faces in 4 of 20. None of those tests had a compound wire or SiO2. ", "lab_check": "Too few measurements could be compared to pass or fail our segregation energies at interfaces. Against the only one, a loosely measured enthalpy at Al's interface with Al₂O₃, r²SCAN bound the guest too weakly, by 57% of the measured size.", "clean_interface": {"method": "r²SCAN", "surface_cells_of_wire_and_partner": [7, 19], "angle_between_their_shortest_lattice_vectors_deg": 4.2, "wire_strain_percent": 0, "partner_principal_strains_percent": [-1.2, -1.8], "wire_thickness_A": 13.0, "partner_thickness_A": 11.1, "wire_atoms_in_a_full_layer": 21, "wire_atoms_added_at_the_interface": 0, "wires_outer_layers": [{"atoms": 21, "spacing_from_the_partners_first_layer_A": 2.35}], "pairs_across_the_interface": {"Si-N": {"shortest_A": 3.7}, "Si-Ta": {"shortest_A": 2.55, "within_3.37_A": {"pairs_per_nm2": 26.2, "mean_A": 2.8}}, "Ti-N": {"shortest_A": 3.95}, "Ti-Ta": {"shortest_A": 2.62, "within_3.96_A": {"pairs_per_nm2": 21.8, "mean_A": 3.23}}}, "work_of_separation_J_m2": 4.22, "work_of_parting_one_layer_within_the_wire_J_m2": 2.88, "found_by": "learned potentials' searches over translations and the number of the wire's formula units, with the lowest forms relaxed in r²SCAN. The orientation and termination were chosen, and the interface was kept sharp."}, "doubts": ["Some of these results are doubtful; see the notes after them."], "in_the_perfect_crystal": [{"form": "in place of Ti", "r²SCAN": {"site_without_the_guest": {"neighbours": "10 Si at a mean 2.67 Å and 4 Ti at a mean 3.19 Å", "Voronoi_volume_A3": 14.0}, "guest_off_that_site_A": 0.76, "guest_to_neighbours_A": {"Si": [2.21, 2.21], "Ti": [2.7, 2.73]}, "guest_Voronoi_volume_A3": 15.2, "largest_move_of_the_host_A": 0.27, "guest_Bader_charge_e": -1.4}}], "at_the_interface": [{"form": "in place of Ti, 1.8 Å from the plane", "such_places_per_nm2": 0.73, "r²SCAN": {"site_without_the_guest": {"neighbours": "8 Si at a mean 2.73 Å, 2 Ta at a mean 2.94 Å and 2 Ti at a mean 3.15 Å", "Voronoi_volume_A3": 15.4}, "guest_off_that_site_A": 0.75, "guest_to_neighbours_A": {"Si": [2.24, 2.26], "Ti": [2.71, 2.88], "Ta": [2.89]}, "guest_Voronoi_volume_A3": 17.2, "largest_move_of_the_host_A": 0.62, "guest_Bader_charge_e": -1.53, "segregation_energy_eV": -3.64}}, {"form": "in place of Ti, 0.9 Å from the plane (the roomiest site)", "such_places_per_nm2": 0.73, "r²SCAN": {"site_without_the_guest": {"neighbours": "8 Si at a mean 2.73 Å, 1 Ta at a mean 2.64 Å and 2 Ti at a mean 3.13 Å", "Voronoi_volume_A3": 15.4}, "guest_off_that_site_A": 0.82, "guest_to_neighbours_A": {"Si": [2.33, 2.51], "Ta": [2.46, 2.63, 2.88], "Ti": [2.63]}, "guest_Voronoi_volume_A3": 16.0, "largest_move_of_the_host_A": 0.4, "guest_Bader_charge_e": -1.21, "segregation_energy_eV": -3.43}}, {"form": "off its site, 0.8 Å from the plane, with one Ti site left empty 1.9 Å away", "such_places_per_nm2": 0.73, "r²SCAN": {"site_without_the_guest": {"neighbours": "8 Si at a mean 2.71 Å, 2 Ta at a mean 2.87 Å and 2 Ti at a mean 3.13 Å", "Voronoi_volume_A3": 15.1}, "guest_off_that_site_A": 1.95, "guest_to_neighbours_A": {"Si": [2.33, 2.59], "Ta": [2.41, 2.65, 2.69], "Ti": [2.53]}, "guest_Voronoi_volume_A3": 15.9, "largest_move_of_the_host_A": 1.6, "guest_Bader_charge_e": -1.23, "segregation_energy_eV": -2.9}}, {"form": "in place of Ti, 0.8 Å from the plane", "such_places_per_nm2": 0.73, "r²SCAN": {"site_without_the_guest": {"neighbours": "8 Si at a mean 2.72 Å, 2 Ta at a mean 2.88 Å and 2 Ti at a mean 3.12 Å", "Voronoi_volume_A3": 15.1}, "guest_off_that_site_A": 1.02, "guest_to_neighbours_A": {"Si": [2.35, 2.51, 2.65, 2.86], "Ta": [2.44, 2.64, 2.65], "Ti": [3.2, 3.82, 3.96]}, "guest_Voronoi_volume_A3": 16.0, "largest_move_of_the_host_A": 0.5, "guest_Bader_charge_e": -1.2, "segregation_energy_eV": -2.62}}, {"form": "in place of Ti, 0.8 Å from the plane", "such_places_per_nm2": 0.73, "r²SCAN": {"site_without_the_guest": {"neighbours": "8 Si at a mean 2.69 Å, 3 Ta at a mean 3.00 Å and 2 Ti at a mean 3.21 Å", "Voronoi_volume_A3": 14.9}, "guest_off_that_site_A": 1.08, "guest_to_neighbours_A": {"Si": [2.28, 2.58], "Ta": [2.46, 2.54, 2.66], "Ti": [2.82]}, "guest_Voronoi_volume_A3": 15.7, "largest_move_of_the_host_A": 0.45, "guest_Bader_charge_e": -1.24, "segregation_energy_eV": -2.55}}, {"form": "in place of Ti, 0.7 Å from the plane", "such_places_per_nm2": 0.73, "r²SCAN": {"site_without_the_guest": {"neighbours": "8 Si at a mean 2.67 Å, 4 Ta at a mean 3.14 Å and 2 Ti at a mean 3.15 Å", "Voronoi_volume_A3": 15.0}, "guest_off_that_site_A": 1.08, "guest_to_neighbours_A": {"Ta": [2.45, 2.52, 2.57], "Si": [2.47, 2.56, 2.65, 2.96], "N": [3.34]}, "guest_Voronoi_volume_A3": 16.2, "largest_move_of_the_host_A": 0.95, "guest_Bader_charge_e": -1.1, "segregation_energy_eV": -1.81}}], "lowest_form": {"segregation_energy_eV": {"r²SCAN": -3.64, "PBEsol": -3.27, "RPBE": -3.16}, "agreement": "The methods agree on the sign. In r²SCAN, PBEsol and RPBE the interface binds the guest. They span 0.48 eV, or 13% of the largest."}, "cohesion": {"method": "The cell is parted between its two materials by 13 Å of vacuum, with a dipole correction, and relaxed. The change in the work of separation is the guest's energy on the faces less that in its lowest form at the interface (Rice and Wang's measure), so a positive one strengthens it and a negative one embrittles it. This is ideal brittle parting, with no plasticity, and it matters only as far as the guest gathers there. r²SCAN relaxed 6 forms on the faces, all but one from the potential. The two materials stay joined at the cell's second interface.", "lab_check": "This sort missed its lab check, of the sign of a guest's effect on adhesion. With the guest in the lowest form that counted on either face, r²SCAN (in some cases r²SCAN+rVV10) had the right sign in 12 of 13 cases where it lowers a measured adhesion, and in 6 of 11 where it raises one (3 of 11 before we found values on oxides' faces unsound, and stopped counting them). With the guest kept on the wire's face those were 9 of 13 and 9 of 11. Most of the measurements are loose, and a bare face can be far more reactive than a real one.", "doubts": ["Some of these results are doubtful; see the notes after them."], "with_the_guest_on_the_face_of_the_wire": {"form": "1.5 Å beyond the outermost plane of the face of TiSi2, with one Ti site left empty 3.1 Å away", "r²SCAN": {"site_without_the_guest": {"neighbours": "8 Si at a mean 2.70 Å and 2 Ti at a mean 3.16 Å"}, "guest_off_that_site_A": 3.1, "guest_to_neighbours_A": {"Si": [2.21, 2.23], "Ti": [2.56]}, "largest_move_of_the_host_A": 0.47, "guest_Bader_charge_e": -1.47, "change_in_work_function_eV": 0.34, "segregation_energy_eV": -4.84}, "change_in_work_of_separation_eV_per_guest": {"r²SCAN": -1.2, "PBEsol": -0.95, "RPBE": -1.25}, "at_this_coverage": {"r²SCAN": {"J_m2": -0.14, "percent_of_the_clean_work": -3.3}}, "agreement": "The methods agree on the sign. In r²SCAN, PBEsol and RPBE it lowers the work of this parting, which isn't the easiest. They span 0.30 eV, or 24% of the largest."}, "with_the_guest_on_the_face_of_the_other_material": {"form": "1.8 Å beyond the outermost plane of the face of TaN, with one Ti site left empty on the other face", "r²SCAN": {"site_without_the_guest": {"neighbours": "8 Si at a mean 2.70 Å and 2 Ti at a mean 3.17 Å"}, "guest_to_neighbours_A": {"Ta": [2.49, 2.49, 2.5], "N": [3.27]}, "largest_move_of_the_host_A": 0.41, "guest_Bader_charge_e": -1.07, "change_in_work_function_eV": 0.06, "segregation_energy_eV": -5.87}, "change_in_work_of_separation_eV_per_guest": {"r²SCAN": -2.23, "PBEsol": -1.98, "RPBE": -2.21}, "at_this_coverage": {"r²SCAN": {"J_m2": -0.26, "percent_of_the_clean_work": -6.2}}, "agreement": "The methods agree on the sign. In r²SCAN, PBEsol and RPBE it lowers the work of separation of the interface. They span 0.25 eV, or 11% of the largest."}, "notes_on_the_results": {"doubts": ["In r²SCAN, on the faces, the cell without the guest is magnetic, which may be an artefact.", "The clean TiSi2 parts more easily within itself, so this isn't where the joint would break, and its own atoms may also gain by staying on the other face."]}}, "structure": {"about": "The lowest form at the interface, relaxed in r²SCAN, in Å, from the guest outwards. The interface is normal to z.", "cell": [[11.873, 4.132, 0.0], [2.315, 12.397, 0.0], [0.434, 0.321, 24.169]], "atoms": "P 0.00 0.00 0.00; Si 1.48 -0.58 -1.58; Si -1.41 0.80 -1.57; Ti -1.18 -1.95 -1.47; Ti 1.22 2.19 -1.42; Ta 0.06 -0.24 2.88; Si 0.07 2.99 0.85; Si -0.04 -3.00 0.83; Si -2.60 -1.50 0.86; Si -2.63 1.59 0.90; Si 2.83 1.62 0.86; Si 2.80 -1.70 0.88; Si -1.13 -0.54 -3.64; Si 1.18 -3.34 -1.58; Si 1.12 0.82 -3.63; Si -3.53 -0.57 -1.58; Si 3.55 0.81 -1.49; Ta -1.24 2.34 3.00; Ta 1.62 2.15 3.02; Si -1.12 3.60 -1.56; Ta -2.83 -0.05 2.98; Ta 2.95 -0.40 3.00; Ta -1.54 -2.67 3.00; Ti 1.19 -1.92 -3.68; Ta 1.39 -2.83 2.97; Ti 3.63 -1.94 -1.51; Ti -3.56 2.18 -1.44; Ti -1.19 2.20 -3.68; Ti -4.63 0.09 0.54; N -1.31 0.65 4.44; Ti -2.37 -4.01 0.52; Ti -2.31 4.08 0.56; N 1.53 0.45 4.45; Ti 2.23 -4.16 0.54; N -0.04 -1.92 4.42; Ti 4.86 0.14 0.56; Ti 2.25 4.34 0.53; Si -1.21 -3.28 -3.69; Si -1.18 -4.67 -1.66; Si -3.56 -3.35 -1.64; Si 3.61 -0.55 -3.67; Si -3.63 0.84 -3.65; Si 1.21 3.58 -3.67; Si 3.60 3.60 -1.52; Si 1.11 4.96 -1.60; Si -4.73 -2.64 0.34; N 0.27 3.06 4.48; Si -0.09 -5.45 0.28; Ti -3.56 -1.92 -3.70; Ti 3.55 2.20 -3.65; Ta 0.39 4.68 2.98; N -2.94 -1.74 4.43; Ta -4.05 2.51 3.05; N 2.85 -2.15 4.46; Ta 4.54 1.86 3.02; Si -0.04 5.78 0.70; Ta -4.41 -2.48 2.88; Si 4.95 3.02 0.73; Ta 0.06 -0.29 5.88; Si -0.01 -1.19 -5.78; Ta -0.26 -5.28 2.85; Si 0.06 1.59 -5.82; Ta 4.21 -3.13 2.99; Si 3.55 -3.31 -3.66; Si 1.25 -4.67 -3.70; N -2.58 3.28 4.49; N 3.17 2.83 4.47; N -4.21 0.85 4.48; Si -3.55 3.57 -3.66; Ti -2.36 0.18 -5.76; Ti 2.39 0.21 -5.78; Si -1.27 4.93 -3.70; N 4.46 0.22 4.49; Ta 3.32 4.51 3.01; N -1.64 -4.35 4.42; N 1.23 -4.56 4.40; Ta -1.20 2.31 5.91; Ta 1.68 2.10 5.90; Ti 5.91 2.23 -1.61; Ta -2.81 -0.08 5.90; Ta 2.94 -0.51 5.90; Ta -1.54 -2.68 5.88; Ta 1.34 -2.90 5.88; Ta -3.15 -5.11 3.01; Si -2.34 -2.60 -5.80; Si 2.42 -2.57 -5.78; Si 2.34 2.93 -5.84; Si -3.51 -4.70 -3.72; Si -2.42 2.94 -5.83; Ti 0.02 -3.96 -5.78; Si 3.50 4.92 -3.73; Si -4.63 -5.46 0.81; Ti -3.54 -6.08 -1.53; Ti -1.17 -6.07 -3.74; Ti -0.01 4.30 -5.83; Si 4.60 5.56 0.77; N 1.92 5.45 4.42; Ti 3.57 6.30 -1.62; N -1.32 0.64 7.35; N 1.56 0.42 7.34; Ta 0.42 4.72 5.89; N -4.54 -4.13 4.45; Si 4.74 -1.21 -5.79; N -0.04 -1.97 7.34; Si -4.78 -1.22 -5.80; Ta -4.08 2.53 5.92; Si -4.71 1.61 -5.79; Si -5.86 -4.68 -1.59; Si 4.79 1.58 -5.79; Ta 4.56 1.88 5.91; Si -5.96 -3.32 -3.70; Ta -4.42 -2.47 5.88; Si 5.88 4.95 -1.50; Si 5.95 3.63 -3.70; Ta -0.27 -5.29 5.86; Ta 4.21 -3.12 5.91; N 0.30 3.03 7.34; N 6.06 2.59 4.45; Ti 0.02 0.20 -7.97; Ta 6.13 4.24 3.01; Ta -2.46 4.93 5.92; N -2.93 -1.75 7.34; Ta 3.30 4.50 5.89; N 2.83 -2.18 7.35; Si -0.02 -2.53 -7.85; Si -2.35 -1.21 -7.85; Si 2.33 -1.20 -7.87; Si -2.40 -5.37 -5.85; Ta -6.05 -4.88 3.02; Si -2.31 1.55 -7.90; Ta -3.15 -5.08 5.88; N 4.80 5.23 4.48; N -2.58 3.25 7.36; N 3.18 2.82 7.34; Si 2.45 1.58 -7.97; Ti -4.74 -3.98 -5.81; Si -0.05 2.92 -7.99; Si 2.41 5.68 -5.86; N -4.19 0.85 7.36; N 4.45 0.21 7.35; N -1.65 -4.35 7.32; Ti 4.76 4.31 -5.85; N 1.22 -4.57 7.34; N -3.27 -6.75 4.48; Ta 0.07 -0.31 8.79; Ta 4.97 6.89 3.00; Ti 2.40 -3.97 -7.89; Ta -1.20 2.30 8.81; Ta 1.68 2.08 8.78; Ti -4.77 0.22 -7.88; Ti 4.76 0.19 -7.90; Ti -2.39 -3.95 -7.99; Ti -5.91 -6.09 -3.69; Ta -2.82 -0.09 8.82; Ta 2.95 -0.53 8.80; Ta -1.54 -2.69 8.78; N 1.92 5.44 7.33; Ta -4.82 -7.41 3.06; Ta 1.34 -2.91 8.81; Ti 5.90 6.35 -3.66; Ti 2.39 4.32 -8.07; Ti -2.43 4.32 -8.06; Si -6.75 -6.67 0.66; Si -0.05 -5.30 -7.91; Si -4.69 -2.55 -7.90; Ta 6.18 4.27 5.91; N -4.54 -4.14 7.34; Si 4.75 -2.53 -7.95; Si -5.94 -7.50 -1.52; Si 4.74 2.90 -7.97; Ta -6.04 -4.86 5.91; Si -4.82 2.96 -7.98; Si 0.00 5.72 -7.99; Si 6.86 7.04 0.73; N 6.07 2.60 7.35; Si 5.95 7.74 -1.51; Ta 0.42 4.70 8.78; Ta -4.08 2.52 8.81; N -6.18 -6.52 4.50; Si -4.68 -6.72 -5.85; Ta 4.56 1.87 8.80; Ta -4.43 -2.48 8.79; N 4.80 5.21 7.35; Si 4.70 7.02 -5.80; Ta 4.22 -3.13 8.81; Ti -1.17 -1.83 -10.03; Ta -0.27 -5.30 8.78; Si -1.13 0.80 -10.22; Ta 4.91 6.89 5.90; N 1.58 0.38 10.20; Si 1.16 -0.31 -10.27; N -1.33 0.63 10.26; Ta -2.45 4.91 8.80; Si 1.10 -3.27 -9.80; Si -3.44 -0.39 -9.80; Ta 3.30 4.48 8.79; N -0.03 -1.98 10.25; Ti 1.32 2.50 -10.06; N -3.27 -6.75 7.34; Ta -3.15 -5.09 8.77; N 0.30 3.03 10.22; Si 3.55 0.72 -10.10; Si -4.82 -5.34 -7.98; Ti 3.37 -1.95 -10.01; N -2.94 -1.76 10.25; Ti -3.42 2.29 -10.00; Si -1.13 3.59 -10.20; N 2.85 -2.19 10.28; N 6.43 7.61 4.48; Si 4.77 5.70 -8.02; N -2.58 3.22 10.24; N 3.18 2.81 10.23; N -4.21 0.83 10.27; N 4.47 0.20 10.25; N -1.63 -4.37 10.19; Si -1.21 -4.44 -10.25; N 1.23 -4.58 10.27; Si -3.51 -3.34 -10.28; Si 1.13 5.15 -10.22; Si 3.90 3.62 -10.23; Ta 6.17 4.26 8.81; N -6.16 -6.53 7.36; Ta 0.06 -0.31 11.67; Ti -5.76 -1.75 -10.02; N 1.91 5.42 10.21; Ta -6.04 -4.87 8.80; Ta 1.67 2.02 11.61; N -4.56 -4.15 10.20; Ta -1.18 2.33 11.74; Ta -1.54 -2.70 11.67; Ta 3.00 -0.50 11.71; Ta -2.82 -0.10 11.83; N 6.06 2.58 10.23; Ta 4.92 6.88 8.80; Ti -7.09 -8.09 -5.81; Ta 1.34 -2.92 11.82; Ti -3.65 -6.16 -10.07; N 6.41 7.60 7.36; Ti 3.40 6.49 -10.02; N 4.78 5.20 10.23; Si -5.88 -4.41 -10.08; Ta 0.42 4.70 11.72; Ta -4.10 2.49 11.70; N -3.26 -6.75 10.21; Ta 4.55 1.93 11.74; Ta -4.46 -2.53 11.70; Ta 4.27 -3.12 11.70; Ta -0.29 -5.34 11.71; Ta -2.38 4.88 11.70; Ta 3.21 4.50 11.69; Si 6.19 5.12 -10.22; Ta -3.14 -5.05 11.59; N -6.11 -6.56 10.24; Ta 6.11 4.23 11.71; Si -6.23 -7.18 -10.26; Si 5.75 7.68 -10.23; Ta -6.00 -4.93 11.74; N 6.42 7.61 10.22; Ta 4.95 6.89 11.69"}, "notes_on_the_results": {"doubts": ["In r²SCAN, at the interface, the cell without the guest is magnetic, which may be an artefact."]}, "run_times": ["relaxations with the learned potential PET-MAD, which propose the guest's sites, 3 runs (96 to 259 atoms): 131 to 1,125 s each on 16 vCPUs (AMD EPYC).", "r²SCAN relaxation, 4 runs (96 atoms): 71 to 313 s each on 8 vCPUs (AMD EPYC, Intel Xeon).", "r²SCAN single point, with a search for lower electronic states, in the DFT code, 2 runs (96 atoms): 318 to 1,023 s each on 8 vCPUs (AMD EPYC, Intel Xeon).", "PBEsol stresses of the perfect crystal, for its lattice, in the DFT code (6 atoms): 76 s on 16 vCPUs (AMD EPYC).", "PBEsol single point, with a search for lower electronic states, in the DFT code, 2 runs (96 atoms): 182 to 298 s each on 8 vCPUs (AMD EPYC).", "RPBE stresses of the perfect crystal, for its lattice, in the DFT code (6 atoms): 59 s on 16 vCPUs (AMD EPYC).", "RPBE single point, with a search for lower electronic states, in the DFT code, 2 runs (96 atoms): 148 to 273 s each on 8 vCPUs (AMD EPYC, Intel Xeon).", "r²SCAN relaxation, 2 runs (259 atoms): 25 to 37 s each on one H200.", "r²SCAN relaxation, 9 runs (259 atoms): 952 to 3,419 s each on 16 vCPUs (AMD EPYC, AMD EPYC 9755, Intel Xeon).", "r²SCAN single point, with a search for lower electronic states, in the DFT code, 2 runs (259 atoms): 188 to 469 s each on one H200.", "r²SCAN relaxation, 14 runs (259 atoms): 24 to 75 s each on one H100.", "r²SCAN single point, with a search for lower electronic states, in the DFT code, 8 runs (259 atoms): 155 to 498 s each on one H100.", "PBEsol single point, with a search for lower electronic states, in the DFT code, 3 runs (259 atoms): 65 to 103 s each on one H100.", "PBEsol single point, with a search for lower electronic states, in the DFT code, 2 runs (259 atoms): 68 to 94 s each on one H200.", "RPBE single point, with a search for lower electronic states, in the DFT code, 3 runs (259 atoms): 95 to 158 s each on one H100.", "RPBE single point, with a search for lower electronic states, in the DFT code, 2 runs (259 atoms): 87 to 153 s each on one H200."]}